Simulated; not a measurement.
{"formula": "AgCuS2", "space_group": "Pmmm", "property": "relaxed structure and formation energy", "method": {"name": "r²SCAN", "program": "dft", "known_error": "On compounds other than oxides and halides in our tests, it missed measured formation enthalpies by 0.06 eV per atom and volumes by 1.6% on average. Its competing phases and elements may have used any of our builds. Put on one zero, their energies agreed within 0.13 meV per atom in nine of ten, but about one magnetic run in fifty ended in another state."}, "notes": ["A learned potential took the relaxation's first steps, and DFT finished it. No distortion of lower symmetry was looked for, except any that an order of spins or orbitals brings, so the crystal may be unstable against one.", "The hull is built from a list of measured and predicted phases of these elements, in the same method. Most of those were relaxed by a learned potential and then loosely by DFT, which in a few left the potential's cell as it was.", "In our tests the cohesive energies of 22 transition metals missed by 0.4 eV per atom on average, and a compound carries its elements' errors in proportion.", "The states at the Fermi level are averaged over about 0.1 eV.", "The formation energy is relative to fcc Ag, fcc Cu and orthorhombic S₈.", "Our list of phases has no other structure of this formula, so none was compared."], "values": {"formation_energy_eV_per_atom": -0.132, "energy_above_hull_meV_per_atom": 66, "cohesive_energy_eV_per_atom": 3.3, "band_gap_eV": 0.0, "states_at_fermi_level_per_eV_per_atom": 0.41, "unenhanced_sommerfeld_coefficient_mJ_per_K2_per_mol_of_atoms": 0.97, "density_g_per_cm3": 4.84, "volume_Å3_per_atom": 20.18, "magnetic_order": "none", "dimensions_of_bonding": 3, "is_polar": false, "nearest_neighbours_Å": {"Cu–S": 2.25, "Ag–S": 2.52}, "neighbours": {"Ag": "4 S at 2.52 Å [AgS₄ square, angles 82 to 98°]", "Cu": "4 S at 2.25 Å [CuS₄ square, angles 82 to 98°]", "S": "2 Cu at 2.25 Å (98° apart) and 2 Ag at 2.52 Å"}, "shortest_distances_of_other_pairs_Å": {"Ag–Ag": 3.39, "Cu–Cu": 3.39}, "lowest_mixture_of_other_formulas": [{"formula": "CuS", "space_group": "R-3m", "share_of_atoms": 0.5, "formation_energy_eV_per_atom": -0.293, "structure_is_from": "our own calculations"}, {"formula": "AgS2", "space_group": "Pa-3", "share_of_atoms": 0.25, "formation_energy_eV_per_atom": -0.08, "structure_is_by_analogy": true}, {"formula": "Ag2S", "space_group": "Cmcm", "share_of_atoms": 0.25, "formation_energy_eV_per_atom": -0.125, "structure_is_from": "the Materials Project"}], "energy_above_that_mixture_meV_per_atom": 66}, "structure": {"cell": {"a": 3.386, "b": 3.807, "c": 6.262}, "sites": [["Ag", "1a", 0, 0, 0], ["Cu", "1h", 0.5, 0.5, 0.5], ["S", "2r", 0, 0.5, 0.264]], "relaxed_in": "r²SCAN", "before_relaxation": {"source": "a calculated one from the Alexandria database", "space_group": "Pmmm", "cell": {"a": 3.44, "b": 3.879, "c": 6.243}, "sites": [["Ag", "1a", 0, 0, 0], ["Cu", "1h", 0.5, 0.5, 0.5], ["S", "2r", 0, 0.5, 0.2637]]}}, "notes_on_the_results": {"notes": ["Through its 4 S, Ag shares edges with 2 Ag, and corners with 8 Cu. Through its 4 S, Cu shares edges with 2 Cu, and corners with 8 Ag.", "The CuS in the mixture lies 8 meV per atom below a measured form, which is in space group P6_3/mmc (COD 9009723).", "No lower state came from starting with parallel or opposed spins."]}, "run_times": {"relaxation_and_ground_state": ["The learned potential PET-MAD, first guess at the structure, which DFT may not use (4 atoms): 11 s on 4 vCPUs (AMD EPYC).", "r²SCAN single point, 14 runs: from 7 s (4 atoms, 392 k-points, light settings) to 19 s (8 atoms, 224 k-points, spin-polarised, light settings) on 4 vCPUs (AMD EPYC), summing to 2.7 min.", "r²SCAN relaxation (4 atoms, 448 k-points, 4 steps): 13 s on 4 vCPUs (AMD EPYC).", "r²SCAN relaxation (4 atoms, 2,640 k-points, 5 steps): 16 s on 16 vCPUs (AMD EPYC).", "r²SCAN single point with band energies (4 atoms, 540 k-points, bands at 433 k-points): 13 s on 4 vCPUs (AMD EPYC).", "Together these used 18 vCPU-minutes."]}}